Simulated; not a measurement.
{"formula": "PbZr3O7", "space_group": "P2_1/m", "property": "surface energy and band edges", "of": {"face": "(1 0 0)", "termination": "O, with ZrO at 0.15 Å beneath it as cut"}, "method": {"name": "r²SCAN on a slab, with HSE06 for the band edges that are marked so", "program": "dft", "known_error": "In our tests on ten faces, ionisation energies were on average 0.4 eV off in HSE06 and 0.8 in r²SCAN, and up to 1.1 and 1.7 too low (MgO), and seven faces' affinities 0.3 and 0.4 eV off on average, and up to 0.9 and 1.2; the surface energy is untested."}, "notes": ["The band edges are the crystal's own, and leave out the face's states in the gap.", "The cut breaks 17.2 Zr–O (2.14 to 2.38 Å) bonds per nm², for the two new faces together.", "The slab is bare and stoichiometric. A learned potential (PET-OMat) chose its cut and starting positions, from which r²SCAN relaxed it, with its middle held. A reconstruction may have been missed.", "The remaining notes are on the crystal's structure and ground state.", "The gap in r²SCAN is typically 20 to 30% too narrow, by our tests.", "With spin–orbit coupling a gap in r²SCAN is usually too narrow, so it needn't be nearer the real one than the gap without."], "structure": {"cell": {"a": 7.059, "b": 4.005, "c": 11.647, "beta": 97.64}, "sites": [["Pb", "2e", 0.0164, 0.25, 0.3705], ["Zr", "2e", 0.3125, 0.25, 0.9318], ["Zr", "2e", 0.4498, 0.25, 0.6061], ["Zr", "2e", 0.7623, 0.25, 0.8429], ["O", "2e", 0.0509, 0.25, 0.8592], ["O", "2e", 0.1561, 0.25, 0.5575], ["O", "2e", 0.2455, 0.25, 0.1087], ["O", "2e", 0.4475, 0.25, 0.7863], ["O", "2e", 0.5294, 0.25, 0.4312], ["O", "2e", 0.6391, 0.25, 0.0162], ["O", "2e", 0.7484, 0.25, 0.6712]], "relaxed_in": "r²SCAN", "starting_structure": "a guess, made by putting other elements into another crystal's structure, and relaxing or resizing it with learned potentials", "slab": {"atoms": 66, "thickness_A": 21.0, "surface_cell": {"a": 4.0, "b": 11.65, "gamma": 90.0}}}, "values": {"surface_energy_J_per_m2": 1.22, "ionisation_energy_eV": 5.93, "electron_affinity_eV": 2.39, "ionisation_energy_hse06_eV": 6.39, "electron_affinity_hse06_eV": 2.14, "gap_at_face_eV": 3.31, "filled_surface_states_above_valence_top_eV": 0.22, "tensile_surface_stress_averaged_over_directions_N_per_m": 2.0, "outer_atoms_move_out_from_slab_middle_A": {"O": 0.28}}, "ground_state": {"method": "r²SCAN", "program": "dft", "energy_above_hull_meV_per_atom": 58, "magnetic_order": "none"}, "notes_on_the_results": {"notes": ["The values leave out spin–orbit coupling, which takes the crystal's gap from 3.54 to 3.24 eV, and can move both band edges."]}, "run_times": {"this_property": ["The learned potential PET-OMat, first guess at the structure, which DFT may not use (22 atoms): 8 s on 4 vCPUs (AMD EPYC).", "The learned potential PET-OMat, screening and relaxations of candidate slabs, 4 runs: from 1.7 min (at most 128 atoms, 1 face) to 8.0 min (at most 128 atoms, 13 faces) on 16 vCPUs (AMD EPYC), summing to 16 min.", "r²SCAN relaxation in a fixed cell, 6 runs (cell with vacuum): from 20 s (44 atoms, 4 k-points, 7 steps) to 51 s (66 atoms, 8 k-points, 8 steps) on 16 vCPUs (AMD EPYC), summing to 3.9 min.", "r²SCAN single point, 7 runs: from 10 s (44 atoms, 3×3×3 k-mesh) to 40 s (88 atoms, 9 k-points, cell with vacuum) on 16 vCPUs (AMD EPYC), summing to 2.6 min.", "r²SCAN single point, 5 runs: from 16 s (22 atoms, 50 k-points) to 39 s (44 atoms, 6 k-points, cell with vacuum) on 4 vCPUs (AMD EPYC), summing to 2.1 min.", "r²SCAN single point with band energies, 3 runs (cell with vacuum): from 49 s (66 atoms, 10 k-points, bands at 21 k-points) to 90 s (66 atoms, 10 k-points, bands at 26 k-points) on 16 vCPUs (AMD EPYC), summing to 3.8 min.", "r²SCAN single point with band energies, 2 runs (22 atoms, bands at 1 k-point): 12 s (18 k-points) and 13 s (30 k-points) on 4 vCPUs (AMD EPYC).", "HSE06 single point with band energies (22 atoms, 18 k-points, bands at 6 k-points): 27 s on 16 vCPUs (AMD EPYC).", "HSE06 single point, 3 runs (44 atoms, cell with vacuum): from 49 s (3 k-points) to 61 s (6 k-points) on 16 vCPUs (AMD EPYC), summing to 2.7 min.", "Together these used 7.9 vCPU-hours.", "These runs were for 3 cuts of its faces together."]}}